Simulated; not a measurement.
{"formula": "In3MoO7", "space_group": "P2_1", "property": "magnetic ordering temperature, exchange couplings and magnons", "method": {"name": "r²SCAN linear response, with a classical Monte Carlo", "program": "The DFT code and UppASD 6.0.2"}, "notes": ["These values belong to the calculated collinear order, which may well not be the real one, and another order would have others.", "The spins are turned slightly, with all the electrons free to relax, and the energy is mapped on E = −Σ J e·e over pairs of unit vectors, so a positive J favours parallel spins.", "The response leaves out the U with which the crystal was relaxed.", "The model leaves out anisotropy, which can hold a collinear order against a small gain.", "The Curie–Weiss temperature is much rougher than an ordering temperature, and can have the wrong sign where couplings compete.", "A coupling's neighbours are the number of such pairs that an atom of its first site has, on average.", "With the same couplings, quantum spins S would have mean-field and Curie–Weiss temperatures (S + 1)/S times as large as these classical ones.", "The remaining notes are on the crystal's structure and ground state.", "The gap in r²SCAN+U may be too narrow, but a U on Mo or W can also open a gap in a crystal that is really a metal.", "r²SCAN+U can choose the wrong magnetic order, or give one to a crystal that really has none.", "A U can give moments to a compound with one d electron that really has none, as it does the metal SrVO₃, and VO₂, whose ions really pair.", "With a U, an order of the d orbitals can distort a crystal far more than it really does."], "caution": "Some of these results are doubtful; see the notes after them.", "values": {"curie_temperature_K": null, "mean_field_temperature_K": null, "curie_weiss_temperature_K": 41, "model_keeps_the_order": false, "magnon_bandwidth_meV": null, "mean_spins_with_what_they_induce_μB": {"Mo": 1.0}, "chief_couplings": [{"pair": "Mo–Mo", "distance_Å": 3.62, "neighbours": 2, "J_meV": 6.41}, {"pair": "Mo–Mo", "distance_Å": 7.25, "neighbours": 2, "J_meV": -0.44}, {"pair": "Mo–Mo", "distance_Å": 7.31, "neighbours": 2, "J_meV": -0.22}, {"pair": "Mo–Mo", "distance_Å": 8.1, "neighbours": 2, "J_meV": -0.18}]}, "structure": {"cell": {"a": 6.093, "b": 7.248, "c": 6.379, "beta": 108.63}, "sites": [["In", "2a", 0.0024, 0, 0.0234], ["In", "2a", 0.4616, 0.9893, 0.5022], ["In", "2a", 0.488, 0.25, 0.9779], ["Mo", "2a", 0.0016, 0.7556, 0.5032], ["O", "2a", 0.0684, 0.0001, 0.4133], ["O", "2a", 0.1045, 0.2291, 0.8473], ["O", "2a", 0.1137, 0.7788, 0.8334], ["O", "2a", 0.2871, 0.6898, 0.4997], ["O", "2a", 0.3188, 0.2743, 0.5548], ["O", "2a", 0.3809, 0.0032, 0.1576], ["O", "2a", 0.3875, 0.4919, 0.1466]], "relaxed_in": "r²SCAN+U (U = 2.7 eV on Mo)", "starting_structure": "a calculated one from the Alexandria database"}, "ground_state": {"method": "r²SCAN+U", "program": "dft", "energy_above_hull_meV_per_atom": 81, "magnetic_order": "ferromagnetic", "kind_of_order_is_decided_in_this_method": false}, "notes_on_the_results": {"notes": ["In this calculation it is an insulator, with a gap of 0.27 eV. That is judged on a k-mesh, between whose points so narrow a gap may close.", "All of one atom's couplings add up to: Mo +10.6 meV. The model fades them out between 7 and 14 Å, and each sum is of the faded ones, though the chief couplings are given whole.", "Cooled in UppASD, the model ends in another collinear order, 1.3 meV per spin below this order. That gain is 19.5% of the cooled state's energy. In that state the Mo–Mo pairs at 7.31 Å that are parallel in this order have a mean cosine of −1.00, and the Mo–Mo pairs at 8.10 Å that are parallel in this order have a mean cosine of −1.00.", "In a classical Monte Carlo (UppASD) the cooled state orders at 20 K, against 51 K in mean field. Since that state isn't the collinear order that was calculated, neither of its temperatures is given as a value. Couplings from small turns may not hold so far from the calculated order, so they suggest only that turning some spins would lower it.", "The response is on a k-mesh of 72 points, with a smearing of 0.05 eV.", "The remaining notes are on the crystal's structure and ground state.", "The crystal's relaxation began in space group C222_1 with 22 atoms in the primitive cell, and didn't keep that symmetry.", "The magnetic order is undecided, since an order that lay near or below parallel spins in rougher runs has no final run on this structure."]}, "run_times": {"this_property": ["r²SCAN single point (44 atoms, 40 k-points, spin-polarised, light settings): 71 s on 16 vCPUs (AMD EPYC).", "r²SCAN single point with exchange couplings (44 atoms, 72 k-points, spin-polarised): 14 min on 16 vCPUs (Intel Xeon).", "UppASD, classical Heisenberg Monte Carlo temperature scan with the model's ground state (4 spins and 172 couplings per cell, supercells of some thousands of spins): 2.0 min on 2 vCPUs (AMD EPYC).", "Together these used 4.2 vCPU-hours."]}}